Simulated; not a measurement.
{"formula": "Cd2SeS", "space_group": "P-4m2", "property": "point defect", "of": {"defect": "Se vacancy"}, "method": {"name": "DD-RSH-CAM supercell at one k-point, with the atoms held where r²SCAN+rVV10 left them after a search in PBEsol, and corrected for its size", "program": "VASP 6.6.1, with our DFT code for the band gap and the permittivities, and pydefect 0.10.1 for the correction", "known_error": "Seven anion vacancies' levels were 0.2 eV from measured ones on average."}, "notes": ["Charges from +2 to 0 were calculated, in a supercell of 48 atoms whose images lie 11.2 Å apart. There, at one mean-value k-point, away from Γ, VASP relaxed seven defect structures with PBEsol, and then, with r²SCAN+rVV10, the best at each charge that the defect held. A relaxation stops, often at its first step in the second functional, once it is predicted to gain under 4 meV more in the first or 8 meV in the second, and that gain is counted. One that runs out of steps may have up to 50 meV left. The size correction (after Kumagai and Oba) uses a static permittivity of 9.4.", "The remaining notes are on the crystal's structure and ground state.", "The gap in r²SCAN+rVV10 is typically 20 to 30% too narrow, by our tests."], "caution": "Some of these results are doubtful; see the notes after them.", "values": {"host_band_gap_eV": 2.27, "stable_charges": [2, 0], "further_charges_may_be_stable": true, "transition_levels": [{"charges": "+2/0", "above_valence_band_eV": 1.49, "below_conduction_band_eV": 0.78}]}, "structure": {"cell": {"a": 4.226, "c": 5.973}, "sites": [["Cd", "2g", 0, 0.5, 0.2621], ["Se", "1a", 0, 0, 0], ["S", "1c", 0.5, 0.5, 0.5]], "relaxed_in": "r²SCAN+rVV10", "starting_structure": "a calculated one from the Open Quantum Materials Database"}, "ground_state": {"method": "r²SCAN+rVV10", "program": "our DFT code", "energy_above_hull_meV_per_atom": 7, "magnetic_order": "none"}, "notes_on_the_results": {"notes": ["VASP then ran DD-RSH-CAM on three of the defect's structures and on the perfect cell, with the atoms held. Those are the states that were stable in r²SCAN or might become so, and the hybrid hasn't tested any other charge. The valence-band top is the perfect cell's highest level, moved by r²SCAN's step from its k-point to the true top, and the gap of 2.3 eV is DD-RSH-CAM's by our DFT code. DD-RSH-CAM's share of exact exchange falls from 100% at short range to 17% at long range, which is the inverse of the crystal's electronic permittivity, and is half way between at 0.4 Å.", "As the Fermi level rises through the gap, the defect's charge goes from +2 to 0. (+2/0) lies 1.49 eV above the valence-band top and 0.78 eV below the conduction-band bottom. It takes more than one electron at once (negative U), and there the charge +1 lies 0.41 eV higher. No negative state was found to be stable in the gap.", "Counting from the valence-band top, the study from r²SCAN+rVV10's energies, in HSE06's gap of 1.8 eV, has (+2/0) at 0.91 eV. That puts (+2/0) 0.85 eV below HSE06's conduction-band bottom.", "At a charge of +2, its 4 nearest Cd (at first 2.63 Å away) move about 0.55 Å outwards. At a charge of 0, its 4 nearest Cd (at first 2.63 Å away) move by up to 0.5 Å outwards and 0.7 Å inwards.", "No run was made at a negative charge, since the search stops where PBEsol shows no level of the defect's own for more electrons, so such a state isn't ruled out."]}, "run_times": {"this_property": ["Our DFT code, r²SCAN DFPT permittivity and Born charges with their ground state (4 atoms, 216 k-points, 1,000-point k-mesh for the density and further k-points of its own for the field's response): 80 s on 4 vCPUs (AMD EPYC).", "Our DFT code, RPA@r²SCAN dielectric matrix at one q-point with its ground state (4 atoms, 4 k-points, 957 empty bands, 150 eV screening cutoff): 12 s on 16 vCPUs (Intel Xeon).", "Our DFT code, DD-RSH-CAM single point (4 atoms, 245 k-points): 61 s on 16 vCPUs (Intel Xeon).", "Our DFT code, DD-RSH-CAM's screened stand-in single point with band energies (4 atoms, 245 k-points, bands at 1 k-point): 75 s on 16 vCPUs (Intel Xeon).", "Our DFT code, r²SCAN single point, 2 runs (4 atoms): 4 s (96 k-points) and 8 s (392 k-points) on 4 vCPUs (AMD EPYC).", "Our DFT code, r²SCAN single point with band energies, 2 runs (4 atoms, 96 k-points): 6 s (bands at 3 k-points) and 7 s (bands at 78 k-points) on 4 vCPUs (AMD EPYC).", "Our DFT code, HSE06 single point with band energies (4 atoms, 245 k-points, bands at 1 k-point): 75 s on 16 vCPUs (Intel Xeon).", "Our DFT code, r²SCAN single point with band energies (4 atoms, 245 k-points, bands at 4 k-points): 10 s on 4 vCPUs (Intel Xeon).", "Our DFT code, r²SCAN DFPT Γ-point phonons, permittivity and Born charges with their ground state (4 atoms, 216 k-points, 1,000-point k-mesh for the density and further k-points of its own for the field's response): 3.3 min on 4 vCPUs (Intel Xeon).", "pydefect, finite-size charge corrections, 8 runs: 2 s each on 4 vCPUs (AMD EPYC), summing to 16 s.", "Its runs, timed or not, include those on the perfect crystal, and the semilocal search for the defect's structures."]}}